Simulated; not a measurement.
{"material": "MnCoSi on 4H-SiC(0001)", "family": "contacts to silicon carbide", "design": {"semiconductor": "4H-SiC", "face": "(0001)", "contact": "MnCoSi"}, "method": "Our DFT code. The contact is strained by up to 7% to fit the semiconductor's face, in up to eight orientations. For each, the learned potential PET-MAD searches where the two crystals end and how their outer atoms lie. Cells are ranked by its interface energy plus its energy for straining 1 nm of the contact. The lowest four, of those within 0.4 J/m² of the lowest, are relaxed in r²SCAN with PAW at 480 eV. Each alternates semiconductor and contact, with no vacuum and two interfaces, which are searched separately. Unless the face is polar, its barrier is the mean of the two. The electrostatic potential in the semiconductor's middle places the bulk's HSE06 band edges against r²SCAN's Fermi level, and the result is the mean over the cells. A cell's k-mesh is shifted to leave out the zone's centre and its other high-symmetry points, so that r²SCAN's narrow gap holds the Fermi level back less. VASP supplied the edges' small steps from the k-mesh to the true extrema, and the valence edge's rise by spin–orbit coupling.", "check_against_measurements": {"summary": "This method failed its comparison with measurements on such contacts. Against 8 published barriers of cleanly laid or reacted contacts on bare 6H-SiC, it was 0.39 eV off (root mean square), and 0.18 eV too high on average. Seven more, on oxygen-covered 3C-SiC, were 0.71 eV too low. Over all 15, the difference between two contacts was 0.51 eV off, which is worse than the 0.41 eV of predicting none, and had the right sign in only 12 of 23 pairs that differ by 0.2 eV or more. Most compounds, and interface energies, are unchecked. The calculated gaps are 0.11 to 0.14 eV under the measured ones in Hara's thesis (Kyoto University). So these values are this method's, and aren't known to be a real contact's.", "properties": {}}, "no_result": "1 of its 1 cells gave no result, as their electrons didn't reach self-consistency, their distances or energies were impossible, or their runs were lost.", "run_times": ["structure search with the learned potential PET-MAD (227 atoms): 1,196 s on 16 vCPUs (AMD EPYC).", "r²SCAN relaxation in our DFT code (227 atoms): 13,350 s on 16 vCPUs (Intel Xeon).", "a step, with no result: 10,248 s on 60 vCPUs (Intel Xeon)."]}